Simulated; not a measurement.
{"formula": "KF·2H2O", "space_group": "Pmc2_1", "property": "one free layer's structure and bands, and the energy to peel it off the crystal", "method": {"name": "r²SCAN+rVV10, with HSE06 for the gap that is marked so", "program": "dft", "known_error": "In our tests its exfoliation energies lay within the wide scatter of measurements for three crystals and 35% under the one measurement for a fourth, the gaps of 11 monolayers were on average a fifth narrower than tunnelling spectra give on a substrate (which itself narrows them), and the ionisation energies of three dichalcogenides were within 0.15 eV of the usual values on a substrate, so that with the narrow gaps their affinities came out 0.4 to 0.6 eV too large, while wide-gap BN's ionisation energy was 1.5 eV too small. Those tests were all without HSE06."}, "notes": ["Energies are for each Å² that the layer has in the crystal.", "The layers touch through hydrogen atoms and may be held by hydrogen bonds, which hold none of the crystals in our tests.", "X lies along the layer's a, and Y along its b.", "The layer's values leave out spin–orbit coupling.", "The shortest contact between the crystal's layers is H–F.", "The layer was relaxed with about 14 Å of vacuum between its images, keeping its symmetry, and wasn't tested for distortions or unstable vibrations.", "The space group and the ground state are the bulk crystal's, as are the sizes of the errors in the later notes, though their warnings about the method hold for the layer too.", "The remaining notes are on the crystal's structure and ground state.", "The gap in r²SCAN+rVV10 is typically 20 to 30% too narrow, by our tests."], "caution": "Some of these results are doubtful; see the notes after them.", "structure": {"free_layer": {"layer_group_in_its_standard_setting": "pm2_1b", "cell": {"a": 3.894, "b": 7.363, "gamma": 90.0}, "columns": ["element", "x", "y", "height_Å"], "atoms": [["K", 0.0, 0.0786, -0.277], ["K", 0.0, 0.5786, 0.277], ["O", 0.5, 0.6151, -2.447], ["O", 0.0, 0.3469, -2.124], ["O", 0.0, 0.8469, 2.124], ["O", 0.5, 0.1151, 2.447], ["H", 0.5, 0.6798, -3.28], ["H", 0.1945, 0.4256, -2.323], ["H", 0.8055, 0.4256, -2.323], ["H", 0.5, 0.7119, -1.7], ["H", 0.5, 0.2119, 1.7], ["H", 0.1945, 0.9256, 2.323], ["H", 0.8055, 0.9256, 2.323], ["H", 0.5, 0.1798, 3.28], ["F", 0.5, 0.8275, -0.565], ["F", 0.5, 0.3275, 0.565]], "relaxed_in": "r²SCAN+rVV10"}, "bulk_crystal": {"cell": {"a": 4.054, "b": 5.099, "c": 8.654}, "sites": [["K", "2a", 0, 0.1093, 0], ["O", "2a", 0, 0.3009, 0.2903], ["O", "2b", 0.5, 0.2068, 0.6048], ["H", "2b", 0.5, 0.2739, 0.7106], ["H", "2b", 0.5, 0.3621, 0.5386], ["H", "4c", 0.1906, 0.4054, 0.3228], ["F", "2b", 0.5, 0.4028, 0.893]], "relaxed_in": "r²SCAN+rVV10", "starting_structure": "a calculated one from the Materials Project"}}, "values": {"exfoliation_energy_meV_per_Å2": null, "exfoliation_energy_without_relaxing_the_layer_meV_per_Å2": 104.7, "layer_band_gap_eV": null, "layer_spacing_in_the_crystal_Å": 5.1, "shortest_contact_between_layers_Å": 1.7}, "ground_state": {"method": "r²SCAN+rVV10", "program": "dft", "energy_above_hull_meV_per_atom": 0, "magnetic_order": "none"}, "notes_on_the_results": {"notes": ["As the free layer relaxes it breaks or forms bonds (F–K goes from 4.74 to 2.80 Å), so it's no longer the crystal's layer. The state of the free layer is in doubt, since its cell was still changing at our limit on its steps. So the relaxed layer's figures are unreliable, and none is given as a value. Its structure is given as its runs left it.", "The layer changes its shape when it's freed, with atoms moving by up to 1.7 Å.", "In the search for a better stacking of the layers, at least one stacking formed or broke a bond as its atoms relaxed, and is counted as it was before that.", "The layer's gap comes out indirect, with its valence top at X and its conduction bottom at Γ, but by under 0.1 eV, too little for the method to settle.", "In HSE06, by the DFT code, at the same positions and without spin–orbit coupling, the layer's gap is 6.79 eV, direct or nearly so. The crystal's gap in HSE06 is 7.27 eV.", "The lowest empty level lies so near the vacuum's that it may be a diffuse state, which spreads out from the layer's faces. Its depth, and so the gap and the affinity, can depend much on the functional."]}, "run_times": {"this_property": ["r²SCAN+rVV10 single point, 12 runs (16 atoms): from 8 s (108 k-points) to 19 s (18 k-points, cell with vacuum) on 4 vCPUs (AMD EPYC), summing to 2.8 min.", "r²SCAN+rVV10 relaxation in a fixed cell, 13 runs (16 atoms): from 10 s (18 k-points, cell with vacuum, 6 steps) to 20 s (18 k-points, cell with vacuum, 8 steps) on 16 vCPUs (AMD EPYC), summing to 3.0 min.", "r²SCAN+rVV10 single point with band energies, 2 runs (16 atoms, 18 k-points, cell with vacuum): 9 s (bands at 18 k-points) and 11 s (bands at 45 k-points) on 16 vCPUs (AMD EPYC).", "HSE06 single point with band energies (16 atoms, 15 k-points, bands at 1 k-point, cell with vacuum): 18 s on 16 vCPUs (AMD EPYC).", "HSE06 single point (16 atoms, 32 k-points): 9 s on 16 vCPUs (AMD EPYC).", "Together these used 71 vCPU-minutes."]}}